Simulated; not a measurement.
{"formula": "WCo7", "space_group": "P-6m2", "property": "plasma frequency and Fermi velocity", "method": {"name": "r²SCAN", "program": "The DFT code and BoltzTraP2 26.3.1", "known_error": "In our tests on 28 metals, its plasma frequencies missed the measured ones by 13% in the median and were mostly too high, most of all in the magnets Fe and FeSn, at 1.7 and 2.6 times the measured."}, "notes": ["BoltzTraP2 interpolated the bands from 444 irreducible k-points. The sums over the Fermi surface are at 300 K, without spin–orbit coupling. The plasma frequency is Drude's, unscreened. All electrons are taken to have one mean free path λ, which isn't calculated. Correlations that make electrons heavier are left out.", "These are the figures of the magnetic order that is given, and can change much with that order.", "The remaining notes are on the crystal's structure and ground state.", "r²SCAN puts the magnetic metals Cr, Fe and Co too low in energy beside many of their compounds, so one that has been made can seem unstable, most of all where that element is among its competing phases.", "r²SCAN can give a metal moments that are too large, or that the real one lacks, and can choose the wrong order."], "values": {"plasma_frequency_eV": 3.78, "rms_fermi_velocity_1e5_m_per_s": 2.47, "resistivity_times_mean_free_path_1e-16_ohm_m2": 9.62, "lowest_plasma_frequency_eV": 3.17, "highest_plasma_frequency_eV": 4.76, "resistivity_times_mean_free_path_along_best_axis_1e-16_ohm_m2": 5.54, "resistivity_times_mean_free_path_along_worst_axis_1e-16_ohm_m2": 15.2, "spin_polarisation_of_current_percent": 1}, "structure": {"cell": {"a": 5.03, "c": 4.048}, "sites": [["W", "1a", 0, 0, 0], ["Co", "1d", "1/3", "2/3", 0.5], ["Co", "3j", 0.4991, 0.5009, 0], ["Co", "3k", 0.8277, 0.1723, 0.5]], "relaxed_in": "r²SCAN", "starting_structure": "an ordered model of a disordered alloy, made by putting other elements into a structure from the Materials Project or the Crystallography Open Database and relaxing it with the learned potential PET-OMat"}, "ground_state": {"method": "r²SCAN", "program": "dft", "energy_above_hull_meV_per_atom": 161, "magnetic_order": "ferromagnetic"}, "notes_on_the_results": {"notes": ["The plasma frequency is 3.17 eV in the ab plane and 4.76 along c, with a root mean square of 3.78.", "The resistivity times λ is 15.2 × 10⁻¹⁶ Ω m² in the ab plane and 5.54 along c, with a harmonic mean of 9.62.", "The mean plasma frequency is 2.68 eV for the majority spin and 2.66 eV for the minority spin, which add in squares. In these sums the two spins have 0.23 and 0.76 states per eV and atom, with root-mean-square velocities of 3.61 and 2.00 × 10⁵ m/s. With one relaxation time, the current's spin polarisation is 1%, in favour of the majority spin."]}, "run_times": {"this_property": ["r²SCAN single point with band energies, 5 runs (8 atoms, 1,200 k-points, spin-polarised): from 15 s (bands at 84 k-points) to 30 s (bands at 320 k-points) on 16 vCPUs (AMD EPYC), summing to 2.0 min.", "BoltzTraP2, band interpolation and Boltzmann transport, 3 runs (8 atoms): from 8 s (18 bands, 84 irreducible k-points) to 11 s (19 bands, 444 irreducible k-points) on 4 vCPUs (Intel Xeon), summing to 28 s.", "Together these used 33 vCPU-minutes."]}}